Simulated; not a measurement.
{"formula": "Ti4Bi2P", "space_group": "I4/mcm", "property": "relaxed structure and formation energy", "method": {"name": "r²SCAN", "program": "dft", "known_error": "On compounds other than oxides and halides in our tests, it missed measured formation enthalpies by 0.06 eV per atom and volumes by 1.6% on average. Its competing phases and elements may have used any of our builds. Put on one zero, their energies agreed within 0.13 meV per atom in nine of ten, but about one magnetic run in fifty ended in another state."}, "notes": ["A learned potential took the relaxation's first steps, and DFT finished it. No distortion of lower symmetry was looked for, except any that an order of spins or orbitals brings, so the crystal may be unstable against one.", "The values with spin–orbit coupling rest on a further run, with no atom moved. All the others leave it out. In our tests on four compounds of Pb, formation energies lay 0.12 eV per atom below measured enthalpies on average without the coupling, and 0.03 below with it.", "The hull is built from a list of measured and predicted phases of these elements, in the same method. Most of those were relaxed by a learned potential and then loosely by DFT, which in a few left the potential's cell as it was.", "In our tests the cohesive energies of 22 transition metals missed by 0.4 eV per atom on average, and a compound carries its elements' errors in proportion.", "Without spin–orbit coupling, which lowers free atoms of Tl, Pb, Bi and Po, the cohesive energy is too high.", "The states at the Fermi level are averaged over about 0.1 eV.", "Our list of phases has no other structure of this formula, so none was compared."], "values": {"formation_energy_eV_per_atom": -0.634, "energy_above_hull_meV_per_atom": 1, "cohesive_energy_eV_per_atom": 4.45, "band_gap_eV": 0.0, "states_at_fermi_level_per_eV_per_atom": 0.73, "unenhanced_sommerfeld_coefficient_mJ_per_K2_per_mol_of_atoms": 1.71, "density_g_per_cm3": 7.98, "volume_Å3_per_atom": 19.03, "magnetic_order": "none", "formation_energy_with_spin_orbit_eV_per_atom": -0.611, "band_gap_with_spin_orbit_eV": 0.0, "states_at_fermi_level_with_spin_orbit_per_eV_per_atom": 0.77, "dimensions_of_bonding": 3, "is_polar": false, "nearest_neighbours_Å": {"P–P": 2.44, "Ti–P": 2.5, "Ti–Bi": 2.88}, "neighbours": {"Ti": "2 P at 2.50 Å (58° apart), 4 Bi (1 at 2.88, 1 at 2.97 and 2 at 3.06 Å) and 7 Ti at 2.94 to 3.37 Å", "Bi": "8 Ti (2 at 2.88, 2 at 2.97 and 4 at 3.06 Å)", "P": "2 P at 2.44 Å and 8 Ti at 2.50 Å"}, "shortest_distances_of_other_pairs_Å": {"Bi–Bi": 3.83}, "lowest_mixture_of_other_formulas": [{"formula": "Ti2P", "space_group": "Pnma", "share_of_atoms": 0.429, "formation_energy_eV_per_atom": -1.165, "structure_is_from": "OQMD"}, {"formula": "Ti8Bi9", "space_group": "P4/nmm", "share_of_atoms": 0.374, "formation_energy_eV_per_atom": -0.227, "structure_is_from": "the Materials Project"}, {"formula": "Ti5Bi4", "space_group": "I4/m", "share_of_atoms": 0.198, "formation_energy_eV_per_atom": -0.259, "structure_is_from": "Alexandria"}], "energy_above_that_mixture_meV_per_atom": 1}, "structure": {"cell": {"a": 10.45, "c": 4.88}, "sites": [["Ti", "16k", 0.0788, 0.1933, 0], ["Bi", "8h", 0.1414, 0.6414, 0], ["P", "4a", 0, 0, 0.25]], "relaxed_in": "r²SCAN", "before_relaxation": {"source": "a guess, made by putting other elements into another crystal's structure, and relaxing or resizing it with learned potentials", "space_group": "I4/mcm", "cell": {"a": 10.466, "c": 4.837}, "sites": [["Ti", "16k", 0.0801, 0.1948, 0], ["Bi", "8h", 0.1412, 0.6412, 0], ["P", "4a", 0, 0, 0.25]]}}, "notes_on_the_results": {"notes": ["The formation energy is relative to ω-Ti (lower in r²SCAN than its usual form), rhombohedral Bi and black P (measured enthalpies usually start from red P or else from white P, which lies higher).", "The relaxed crystal is itself among the listed phases, one built by analogy with a form of Ti₄CrBi₂.", "No lower state came from starting with parallel or opposed spins."]}, "run_times": {"relaxation_and_ground_state": ["The learned potential PET-MAD, first guess at the structure, which DFT may not use (14 atoms): 9 s on 4 vCPUs (AMD EPYC).", "r²SCAN single point, 6 runs (14 atoms): from 13 s (160 k-points, light settings) to 25 s (160 k-points, spin-polarised, light settings) on 4 vCPUs (AMD EPYC), summing to 2.0 min.", "r²SCAN single point, 5 runs (spin-polarised, light settings): from 9 s (14 atoms, 160 k-points) to 20 s (28 atoms, 80 k-points) on 16 vCPUs (AMD EPYC), summing to 67 s.", "r²SCAN relaxation (14 atoms, 160 k-points, 5 steps): 10 s on 16 vCPUs (AMD EPYC).", "r²SCAN single point with band energies (14 atoms, 160 k-points, bands at 129 k-points): 16 s on 16 vCPUs (AMD EPYC).", "r²SCAN single point with density of states (14 atoms, 81 k-points, 648-point k-mesh for the density of states): 10 s on 16 vCPUs (AMD EPYC).", "r²SCAN+SOC single point with density of states (14 atoms, 81 k-points, 648-point k-mesh for the density of states): 30 s on 16 vCPUs (AMD EPYC).", "Together these used 44 vCPU-minutes."]}}